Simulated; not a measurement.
{"formula": "C24H22N8O8Zn", "space_group": "P-1", "property": "refractive index and optical absorption", "method": {"name": "r²SCAN+rVV10 by independent particles, moved to HSE06's gap, without excitons, local fields, phonons or spin–orbit coupling", "program": "dft", "known_error": "In our tests on three crystals of molecules or rare-gas atoms the refractive index was 6 to 9% too high, partly because their relaxed cells are denser than the measured ones."}, "notes": ["Local fields, which are strong in a molecule or a molecular ion, would lower the index most along its bonds, and can halve the birefringence, though they hardly changed a carbonate's.", "The onsets rest on HSE06's gap, which is too narrow in such crystals, and leave out excitons, which lower a real edge and so take back much of that error, or reverse it. In our two tests, that gap lay 0.3 and 0.4 eV above the measured edge of absorption.", "Coordinates of k are in the reciprocal axes of the conventional cell.", "The remaining notes are on the crystal's structure and ground state.", "In a crystal of molecules, the gap in r²SCAN+rVV10 was typically 35 to 45% narrower than by G₀W₀ in our tests."], "values": {"refractive_index_at_long_wavelengths": 1.89, "electronic_permittivity": 3.55, "refractive_index_at_589_nm": 1.99, "refractive_index_at_589_nm_by_polarisation": {"at 23° from a": 1.58, "at 41° from c": 1.98, "at 40° from b": 2.34}, "birefringence_at_long_wavelengths": 0.585, "birefringence_at_589_nm": 0.763, "abbe_number": 9.1, "onset_of_direct_absorption_at_1_per_μm_eV": 3.31, "onset_above_band_gap_eV": 0.16, "onset_of_direct_absorption_at_10_per_μm_eV": 3.43, "direct_absorption_at_589_nm_per_μm": 0, "efficiency_of_an_ideal_solar_cell_0.5_μm_thick_by_direct_absorption_percent": 2.4}, "structure": {"cell": {"a": 7.269, "b": 8.647, "c": 9.72, "alpha": 96.5, "beta": 103.41, "gamma": 93.52}, "sites": [["Zn", "1a", 0, 0, 0], ["C", "2i", 0.0657, 0.8746, 0.2828], ["C", "2i", 0.1003, 0.6956, 0.0992], ["C", "2i", 0.1172, 0.7718, 0.3812], ["C", "2i", 0.1539, 0.5858, 0.1898], ["C", "2i", 0.1635, 0.6233, 0.3351], ["C", "2i", 0.2222, 0.511, 0.4332], ["C", "2i", 0.3066, 0.4162, 0.6373], ["C", "2i", 0.3141, 0.304, 0.5214], ["C", "2i", 0.3535, 0.3854, 0.7781], ["C", "2i", 0.3693, 0.1558, 0.5457], ["C", "2i", 0.408, 0.2376, 0.8001], ["C", "2i", 0.4159, 0.1249, 0.6858], ["O", "2i", 0.131, 0.7987, 0.7398], ["O", "2i", 0.1952, 0.1738, 0.1385], ["O", "2i", 0.263, 0.9398, 0.9428], ["O", "2i", 0.4227, 0.7749, 0.8443], ["N", "2i", 0.0578, 0.8383, 0.1439], ["N", "2i", 0.2466, 0.5453, 0.577], ["N", "2i", 0.2612, 0.3665, 0.3958], ["N", "2i", 0.2728, 0.8381, 0.8421], ["H", "2i", 0.0294, 0.9908, 0.3146], ["H", "2i", 0.0911, 0.6698, -0.014], ["H", "2i", 0.1207, 0.8089, 0.4921], ["H", "2i", 0.1917, 0.4734, 0.1492], ["H", "2i", 0.2062, 0.2392, 0.2314], ["H", "2i", 0.2197, 0.6462, 0.6319], ["H", "2i", 0.3239, 0.1699, 0.1264], ["H", "2i", 0.3492, 0.4731, 0.866], ["H", "2i", 0.3755, 0.0693, 0.4576], ["H", "2i", 0.4471, 0.2075, 0.9076], ["H", "2i", 0.4625, 0.0118, 0.7091]], "relaxed_in": "r²SCAN+rVV10", "starting_structure": "a measured one from the Crystallography Open Database"}, "ground_state": {"method": "r²SCAN+rVV10", "program": "dft", "energy_above_hull_meV_per_atom": 301, "magnetic_order": "none"}, "notes_on_the_results": {"notes": ["Every transition is moved up by 0.62 eV, which makes the least direct gap 3.15 eV, as in HSE06. That is also its band gap.", "The transition across r²SCAN+rVV10's least direct gap, at the zone-boundary point k = (0.5, 0, −0.5), is forbidden or nearly so: its Kane energy 2|p|²/m is under 0.01 eV. The first transition at that point whose mean Kane energy is 1 eV or more lies 0.35 eV higher.", "Some polarisation reaches 1 per μm at 3.20 eV, and at 3.62 eV all of them do, a spread of 0.43 eV. The first polarisation lies at 39° from b and the last at 41° from a, 85° apart.", "Up to 10 eV, the mean ε₂, smoothed by 0.1 eV, has 5 peaks, of which the lowest in energy and the most prominent are 6.0 at 3.6 eV, 2.6 at 5.5 eV, 7.9 at 6.2 eV and 1.0 at 8.1 eV.", "Sunlight (AM1.5G) offers 1.2 mA/cm² above the band gap of 3.15 eV, of which a film 500 nm thick on a mirror, with no reflection at its front, absorbs 0.9. With only the radiative loss of a perfect absorber with that gap, a film's efficiency would be 2.4%.", "The remaining notes are on the crystal's structure and ground state.", "Its volume ends 5% smaller than in the measured structure from which it began. The calculation leaves out thermal and zero-point expansion."]}, "run_times": {"this_property": ["HSE06 single point with band energies (63 atoms, 18 k-points, bands at 6 k-points): 21 s on 32 vCPUs (AMD EPYC).", "r²SCAN+rVV10 single point with independent-particle optics (63 atoms, 36 k-points, 256 bands, k·p interpolation between the k-points): 47 s on 16 vCPUs (AMD EPYC).", "r²SCAN+rVV10 single point with independent-particle optics (63 atoms, 36 k-points, 1 k-point for the optics, 87 empty bands): 38 s on 16 vCPUs (AMD EPYC).", "Together these used 34 vCPU-minutes."]}}